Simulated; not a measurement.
{"formula": "Ti6Ga2C", "space_group": "P4/mmm", "property": "electric field gradients and quadrupole couplings", "method": {"name": "r²SCAN", "program": "dft", "known_error": "In our tests on 74 crystals, none a known magnet or with a U, 83 quadrupole couplings lay typically 10% from the measured ones, but small ones can be far off, and in four salts with nearly degenerate d orbitals Fe's Mössbauer splittings were mostly 1.6 to 3 times too large."}, "notes": ["The gradients are for atoms at rest. Vzz is the tensor's principal value of largest size. A coupling is the size of eQVzz/h, for the isotope's tabulated quadrupole moment Q (Stone, IAEA, INDC(NDS)-0833, 2021). A site's number counts its element's sites in the structure's order.", "The gradients are those of the magnetic state, whose order, uneven filling of the orbitals or slight distortion can give a site a gradient or an asymmetry that the structure's symmetry forbids. Where it makes a site's atoms differ, the largest is given. An NQR line leaves out the hyperfine field of that order, which would split it.", "The remaining notes are on the crystal's structure and ground state.", "r²SCAN can give a metal moments that are too large, or that the real one lacks, and can choose the wrong order."], "caution": "Some of these results are doubtful; see the notes after them.", "values": {"sites": {"Ti1": {"Vzz_1e21_V_per_m2": -5.94, "asymmetry": 0.24, "isotope": "49Ti", "quadrupole_coupling_size_MHz": 35.5, "highest_NQR_line_MHz": 7.56}, "Ti2": {"Vzz_1e21_V_per_m2": -12.4, "asymmetry": 0.05, "isotope": "49Ti", "quadrupole_coupling_size_MHz": 74.1, "highest_NQR_line_MHz": 15.9}, "Ti3": {"Vzz_1e21_V_per_m2": -8.59, "asymmetry": 0.0, "isotope": "49Ti", "quadrupole_coupling_size_MHz": 51.3, "highest_NQR_line_MHz": 11.0}, "Ga": {"Vzz_1e21_V_per_m2": -0.21, "asymmetry": 0.0, "Vzz_axis": "along c", "isotope": "69Ga", "quadrupole_coupling_size_MHz": 0.864, "highest_NQR_line_MHz": 0.432}, "C": {"Vzz_1e21_V_per_m2": 0.22, "asymmetry": 0.0}}}, "structure": {"cell": {"a": 4.143, "c": 7.948}, "sites": [["Ti", "2e", 0, 0.5, 0.5], ["Ti", "2f", 0, 0.5, 0], ["Ti", "2g", 0, 0, 0.2652], ["Ga", "2h", 0.5, 0.5, 0.2514], ["C", "1a", 0, 0, 0]], "relaxed_in": "r²SCAN", "starting_structure": "a calculated one, made by putting other elements into a structure from the Materials Project or the Crystallography Open Database and relaxing it with the learned potential PET-OMat"}, "ground_state": {"method": "r²SCAN", "program": "dft", "energy_above_hull_meV_per_atom": 36, "magnetic_order": "antiferromagnetic"}, "notes_on_the_results": {"notes": ["By Löwdin's projections, Ga's p orbital along the axis of Vzz holds 0.95 electrons, and the two across it 0.96 each on average. These counts move charge from anions to cations, so they compare only between sites with like neighbours, and to about 0.03 electron. In our tests an imbalance of under 0.2 electron followed the gradient poorly.", "At Ti1, Ti2, Ti3 and C, a coarser mesh of k-points may change the gradient by up to a quarter, or by 0.04 × 10²¹ V/m² where it is small."]}, "run_times": {"this_property": ["r²SCAN single point with electric field gradients, 2 runs (9 atoms, spin-polarised): 58 s (1,352 k-points) and 97 s (2,744 k-points) on 16 vCPUs (AMD EPYC).", "r²SCAN single point (9 atoms, 648 k-points, spin-polarised): 40 s on 16 vCPUs (AMD EPYC).", "Together these used 52 vCPU-minutes."]}}